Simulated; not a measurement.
{"formula": "RhAsS", "space_group": "P2_13", "property": "phonon spectrum", "method": {"name": "harmonic phonons by finite displacements in r²SCAN", "program": "The DFT code for the forces and phonopy 4.13 for the interpolation, with our own scripts for the force constants and sums", "known_error": "In our tests of r²SCAN on insulators without moments, the highest optical frequency at Γ, without any longitudinal shift, was typically 1.3% from the measured one (91 crystals) and the entropy at 298 K 1.2% (62), with nine in ten within about 6 and 4%, but one soft polar mode was 30% too low."}, "notes": ["The force constants are from frozen waves at 4 distinct wavevectors, on a superlattice that is at least 11 Å across.", "The LO–TO splitting is from Born charges and ε∞ found by perturbation theory with r²SCAN.", "The sums over the modes are given whether or not the crystal survives to each temperature, and leave out anharmonicity and thermal expansion.", "An instability between the calculated wavevectors could be missed, as could a weak one to a uniform strain.", "The Debye temperature is that of a Debye spectrum with the same mean frequency, and can lie far from the usual one, which rests on the sound waves.", "The dispersion's lines are in the reciprocal axes of the conventional cell, and run from Γ up to the wave that doubles the primitive cell. A point with * is interpolated, which is least sure for the lowest branches, and can make a real mode imaginary. At ζ = 0 the longitudinal modes have their shift for that direction.", "The remaining notes are on the crystal's structure and ground state.", "The gap in r²SCAN is typically 20 to 30% too narrow, by our tests."], "structure": {"cell": {"a": 5.808}, "sites": [["Rh", "4a", 0.2526, 0.2526, 0.2526], ["As", "4a", 0.6347, 0.6347, 0.6347], ["S", "4a", 0.8628, 0.8628, 0.8628]], "relaxed_in": "r²SCAN", "starting_structure": "a calculated one from the Materials Project"}, "values": {"has_imaginary_modes": false, "highest_frequency_cm-1": 390, "optical_frequencies_at_gamma_cm-1": [146, 148, 148, 148, 159, 159, 211, 211, 211, 223, 223, 223, 225, 250, 250, 258, 258, 258, 275, 275, 275, 316, 316, 328, 328, 328, 340, 340, 340, 361, 384, 384, 384], "frequencies_at_zone_boundary_cm-1": {"X": [94, 94, 98, 98, 164, 164, 172, 172, 187, 187, 188, 188, 208, 208, 220, 220, 254, 254, 256, 256, 269, 269, 284, 284, 314, 314, 324, 324, 337, 337, 340, 340, 374, 374, 385, 385], "M": [129, 129, 133, 133, 155, 155, 156, 156, 183, 183, 185, 185, 212, 212, 217, 217, 251, 251, 252, 252, 269, 269, 279, 279, 324, 324, 325, 325, 339, 339, 342, 342, 380, 380, 386, 386], "R": [150, 150, 150, 150, 156, 156, 156, 156, 171, 171, 171, 171, 224, 224, 224, 224, 241, 241, 241, 241, 271, 271, 271, 271, 333, 333, 333, 333, 343, 343, 343, 343, 390, 390, 390, 390]}, "dispersion_cm-1": {"(ζ, 0, 0)": {"ζ = 0": [0, 0, 0, 146, 148, 148, 149, 159, 159, 211, 211, 212, 223, 223, 224, 225, 250, 250, 258, 258, 262, 275, 275, 289, 316, 316, 328, 328, 328, 340, 340, 342, 361, 384, 384, 384], "ζ = 1/4*": [48, 51, 94, 134, 136, 156, 163, 164, 167, 201, 202, 208, 212, 215, 222, 226, 252, 256, 257, 257, 266, 271, 280, 285, 315, 318, 320, 330, 330, 339, 341, 342, 366, 379, 384, 386], "ζ = 1/2": [94, 94, 98, 98, 164, 164, 172, 172, 187, 187, 188, 188, 208, 208, 220, 220, 254, 254, 256, 256, 269, 269, 284, 284, 314, 314, 324, 324, 337, 337, 340, 340, 374, 374, 385, 385]}, "(ζ, ζ, 0)": {"ζ = 0": [0, 0, 0, 146, 148, 148, 149, 159, 159, 211, 211, 212, 223, 223, 224, 225, 250, 250, 258, 258, 262, 275, 275, 289, 316, 316, 328, 328, 328, 340, 340, 342, 361, 384, 384, 384], "ζ = 1/4*": [71, 85, 118, 138, 144, 148, 158, 164, 178, 192, 194, 202, 211, 212, 221, 224, 250, 253, 256, 259, 264, 271, 281, 286, 314, 320, 323, 328, 332, 338, 340, 345, 370, 379, 384, 386], "ζ = 1/2": [129, 129, 133, 133, 155, 155, 156, 156, 183, 183, 185, 185, 212, 212, 217, 217, 251, 251, 252, 252, 269, 269, 279, 279, 324, 324, 325, 325, 339, 339, 342, 342, 380, 380, 386, 386]}, "(ζ, ζ, ζ)": {"ζ = 0": [0, 0, 0, 146, 148, 148, 149, 159, 159, 211, 211, 212, 223, 223, 224, 225, 250, 250, 258, 258, 262, 275, 275, 289, 316, 316, 328, 328, 328, 340, 340, 342, 361, 384, 384, 384], "ζ = 1/4*": [96, 96, 135, 145, 146, 150, 161, 162, 174, 187, 188, 196, 213, 213, 217, 221, 249, 250, 255, 256, 265, 270, 281, 286, 317, 322, 328, 331, 332, 338, 342, 344, 375, 381, 385, 387], "ζ = 1/2": [150, 150, 150, 150, 156, 156, 156, 156, 171, 171, 171, 171, 224, 224, 224, 224, 241, 241, 241, 241, 271, 271, 271, 271, 333, 333, 333, 333, 343, 343, 343, 343, 390, 390, 390, 390]}}, "density_of_states": {"bin_width_cm-1": 20, "percent_of_modes": [0, 0, 0, 1, 2, 3, 5, 7, 8, 7, 10, 2, 11, 7, 4, 3, 13, 6, 4, 7]}, "mean_frequency_cm-1": 250, "mean_frequency_by_element_cm-1": {"Rh": 204, "As": 221, "S": 323}, "debye_temperature_of_the_mean_frequency_K": 479, "widest_gap_cm-1": 25, "branch_groups": [{"branches": 16, "range_cm-1": [0, 227], "kinetic_energy_percent": {"Rh": 52, "As": 39}}, {"branches": 8, "range_cm-1": [241, 289], "kinetic_energy_percent": {"As": 60, "Rh": 34}}, {"branches": 8, "range_cm-1": [314, 345], "kinetic_energy_percent": {"S": 85, "Rh": 11}}, {"branches": 4, "range_cm-1": [361, 390], "kinetic_energy_percent": {"S": 82, "As": 16}}], "zero_point_energy_meV_per_atom": 46.4, "vibrational_free_energy_meV_per_atom": {"50 K": 46, "100 K": 45, "200 K": 34, "298 K": 14, "600 K": -88, "1000 K": -281}, "vibrational_entropy_J_per_K_mol_atoms": {"50 K": 0.9, "100 K": 5.1, "200 K": 15.4, "298 K": 23.6, "600 K": 39.9, "1000 K": 52.4}, "isochoric_heat_capacity_J_per_K_mol_atoms": {"50 K": 2.7, "100 K": 10.3, "200 K": 19.0, "298 K": 21.9, "600 K": 24.1, "1000 K": 24.6}, "isochoric_specific_heat_at_298_K_J_per_g_K": 0.313, "mean_on_site_force_constant_N_per_m": {"Rh": 278, "As": 238, "S": 205}, "rms_displacement_along_one_axis_at_298_K_Å": {"Rh": 0.053, "As": 0.057, "S": 0.06}, "rms_displacement_along_one_axis_at_0_K_Å": {"Rh": 0.03, "As": 0.034, "S": 0.042}}, "ground_state": {"method": "r²SCAN", "program": "dft", "energy_above_hull_meV_per_atom": 7, "magnetic_order": "none"}, "notes_on_the_results": {"notes": ["The optical frequencies at Γ are without the shift of the longitudinal modes, which takes none above the highest.", "The zone's boundary is listed only where a wave doubles the cell. The softest mode there has 48% of its kinetic energy on Rh, 39% on As and 13% on S, and moves the atoms mostly across the wavevector.", "The remaining notes are on the crystal's structure and ground state.", "The crystal lies 7 meV per atom above another structure of this formula, one built by analogy with a form of CoAsS, in space group Pca2_1."]}, "run_times": {"this_property": ["r²SCAN single point, 7 runs (12 atoms, 128 k-points): 14 to 35 s each on 4 vCPUs (AMD EPYC), summing to 3.4 min.", "r²SCAN single point, 22 runs (24 atoms): from 12 s to 24 s (both of those: 64 k-points) on 16 vCPUs (AMD EPYC), summing to 7.1 min.", "r²SCAN DFPT permittivity and Born charges with their ground state (12 atoms, 5×5×5 k-mesh, further k-points of its own for the field's response): 14 s on 16 vCPUs (AMD EPYC).", "phonopy, phonon spectrum and thermal properties from given force constants (12 atoms): 2 s on 4 vCPUs (Intel Xeon).", "phonopy, phonon density of states from given force constants (12 atoms): 1 s on 4 vCPUs (Intel Xeon).", "phonopy, phonon dispersion from given force constants (12 atoms): 1 s on 4 vCPUs (Intel Xeon).", "Together these used 2.2 vCPU-hours."]}}